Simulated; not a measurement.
{"formula": "RbNaZn2P2", "space_group": "P-3m1", "property": "point defect", "of": {"defect": "Rb on Na's site"}, "method": {"name": "HSE06 supercell at one k-point, with the atoms held where r²SCAN left them after a search in PBEsol, and corrected for its size", "program": "VASP 6.6.1, with our DFT code for the band gap and the permittivities, and pydefect 0.10.1 for the correction"}, "notes": ["Charges from +2 to −2 were calculated, in a supercell of 54 atoms whose images lie 11.9 Å apart. There, at one mean-value k-point, away from Γ, VASP relaxed 17 defect structures with PBEsol, and then, with r²SCAN, the best at each charge that the defect held. A relaxation stops, often at its first step in the second functional, once it is predicted to gain under 4 meV more in the first or 8 meV in the second, and that gain is counted. One that runs out of steps may have up to 50 meV left. The size correction (after Kumagai and Oba) uses a static permittivity of 8.8 to 13.1 by axis.", "VASP then ran HSE06 on one of the defect's structures and on the perfect cell, with the atoms held. Those are the states that were stable in r²SCAN or might become so, and the hybrid hasn't tested any other charge. The valence-band top is the perfect cell's highest level, moved by r²SCAN's step from its k-point to the true top, and the gap of 1.6 eV is HSE06's by our DFT code.", "An electron that might trap itself beside it wasn't sought. Only the nearest neighbours are listed, so longer bonds may be left out.", "The remaining notes are on the crystal's structure and ground state.", "The gap in r²SCAN is typically 20 to 30% too narrow, by our tests."], "values": {"host_band_gap_eV": 1.61, "stable_charges": [0], "transition_levels": []}, "structure": {"cell": {"a": 4.046, "c": 9.678}, "sites": [["Rb", "1a", 0, 0, 0], ["Na", "1b", 0, 0, 0.5], ["Zn", "2d", "1/3", "2/3", 0.2854], ["P", "2d", "1/3", "2/3", 0.7206]], "relaxed_in": "r²SCAN", "starting_structure": "a calculated one from the Open Quantum Materials Database"}, "ground_state": {"method": "r²SCAN", "program": "our DFT code", "energy_above_hull_meV_per_atom": 0, "magnetic_order": "none"}, "notes_on_the_results": {"notes": ["The defect is neutral at every Fermi level, with no level found in the gap. No positive state was found to be stable in the gap. No negative state was found to be stable in the gap.", "Counting from the valence-band top, the study from r²SCAN's energies, in the same gap, has no level in the gap.", "At a charge of 0, it has 6 Zn at 3.22 Å, 6 P at 3.28 Å and 6 Na at 4.03 Å, where Na had 6 Zn at 3.13 Å, 6 P at 3.16 Å and 6 Na at 4.05 Å."], "on_the_method": {"known_error": "This sort of defect wasn't checked systematically, but donors' levels deeper than 0.1 eV were 0.3 eV from measured ones on average, and anion vacancies' 0.5 eV."}}, "run_times": {"this_property": ["Our DFT code, r²SCAN single point (6 atoms, 72 k-points): 6 s on 4 vCPUs (Intel Xeon).", "Our DFT code, HSE06 single point with band energies (6 atoms, 144 k-points, bands at 4 k-points): 75 s on 16 vCPUs (Intel Xeon).", "Our DFT code, r²SCAN single point with band energies (6 atoms, 144 k-points, bands at 4 k-points): 6 s on 4 vCPUs (Intel Xeon).", "Our DFT code, r²SCAN DFPT Γ-point phonons, permittivity and Born charges with their ground state (6 atoms, 243 k-points, 576-point k-mesh for the density and further k-points of its own for the field's response): 56 s on 16 vCPUs (Intel Xeon).", "pydefect, finite-size charge corrections, 15 runs: 1 to 4 s each on 4 vCPUs (AMD EPYC), summing to 37 s.", "Its runs, timed or not, include those on the perfect crystal, and the semilocal search for the defect's structures."]}}